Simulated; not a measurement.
{"formula": "HgGeS3", "space_group": "P-1", "property": "band gap", "method": {"name": "HSE06, without phonons or spin–orbit coupling, but for the values that name the coupling", "program": "dft", "known_error": "In our tests on 150 semiconductors to which it gave 1 to 4 eV, HSE06 missed the measured gap by 0.3 eV on average, and was up to about 1 eV too narrow in ionic ones."}, "notes": ["HSE06's band edges were sought on its k-mesh, at points where the ground state's bands lie at or near their edges, and where its own levels pointed to a narrower gap. So a place that symmetry doesn't fix is usually taken from those bands, and is only rough.", "The change that spin–orbit coupling makes to the gap is from HSE06 made self-consistent with it.", "Coordinates of k are in the reciprocal axes of the conventional cell."], "caution": "The crystal's structure or ground state is in some doubt; see the notes after the results.", "structure": {"cell": {"a": 6.541, "b": 6.245, "c": 7.112, "alpha": 88.25, "beta": 91.54, "gamma": 55.14}, "sites": [["Hg", "2i", 0.3002, -0.1598, 0.165], ["Ge", "2i", 0.1013, 0.3288, 0.6798], ["S", "2i", 0.1117, 0.9733, 0.742], ["S", "2i", 0.2794, 0.3103, 0.4079], ["S", "2i", 0.2836, 0.3798, 0.9245]], "relaxed_in": "r²SCAN+rVV10", "starting_structure": "a calculated one from the Alexandria database"}, "values": {"band_gap_eV": 2.86, "gap_type": "indirect, but nearly direct", "valence_top_at": "near k = (0.61, 0.23, −0.03)", "conduction_bottom_at": "near k = (−0.32, 0.28, 0.1)", "least_direct_gap_eV": 2.89, "least_direct_gap_at": "near k = (−0.36, 0.22, 0.05)", "band_gap_with_spin_orbit_eV": 2.85, "gap_type_with_spin_orbit": "indirect", "least_direct_gap_with_spin_orbit_eV": 2.88}, "ground_state": {"method": "r²SCAN+rVV10", "program": "dft", "energy_above_hull_meV_per_atom": 15, "band_gap_eV": 2.13, "band_gap_with_spin_orbit_eV": 2.12, "magnetic_order": "none"}, "notes_on_the_results": {"notes": ["At their nearest, the two edges' k-points lie 0.13 Å⁻¹ apart.", "The remaining notes are on the crystal's structure and ground state.", "The crystal's relaxation moved far from the starting structure."]}, "run_times": {"this_property": ["HSE06 single point with band energies, 2 runs (10 atoms): 21 s (3×3×3 k-mesh, bands at 3 k-points) and 26 s (48 k-points, bands at 7 k-points) on 16 vCPUs (Intel Xeon).", "HSE06+SOC single point with band energies (10 atoms, 3×3×3 k-mesh, bands at 3 k-points): 2.4 min on 16 vCPUs (Intel Xeon).", "Together these used 51 vCPU-minutes."]}}